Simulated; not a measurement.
{"title": "AlCH₃(g) → AlCH₃*, on InN(10-10)", "sort": "adsorption of a growth species", "process": "epitaxy on InN from the vapour, or its doping, pretreatment or contamination", "equation": "AlCH₃(g) → AlCH₃*", "surface": "InN(10-10): the unreconstructed m-plane. It is clean. In the equation, * marks a group on the surface.", "molecules": ["monomethylaluminium"], "series": [{"series": "adsorption of a growth species, as the crystal changes (reaction: AlCH₃(g) → AlCH₃*; face: (10-10); cover: none)", "what_changes": "the crystal", "here": "InN"}, {"series": "adsorption of a growth species, as the reaction changes (crystal: InN; face: (10-10); cover: none)", "what_changes": "the reaction", "here": "AlCH₃(g) → AlCH₃*"}, {"series": "adsorption of a growth species, as the face changes (reaction: AlCH₃(g) → AlCH₃*; crystal: InN; cover: none)", "what_changes": "the face", "here": "(10-10)"}], "method": {"slab": "The slab has 6 atomic layers, and was built at the bulk's r²SCAN+rVV10 lattice constants. Its lowest two layers are held, as is the underside's ending of H. The top's reconstruction and cover were chosen, and weren't tested against others. For this record DFT relaxed all but the 48 held atoms of the slab's 112 (In₄₈N₄₈H₁₆), in a periodic cell of 14.15 by 11.41 Å at 90° (1.61 nm²) that is 25 Å high.", "dft": "Plane-wave PAW DFT in our DFT code, with a cutoff of 510 eV (around which the plane waves fade out), a 2×2 mesh of k-points shifted from Γ by 0.5 and 0.5 of a step, Gaussian smearing of 0.02 eV and a dipole correction. Each gas is one molecule in a box, at the same cutoff. Structures were converged on r²SCAN+rVV10's own forces, to 0.03 eV/Å unless a doubt says otherwise, by our optimiser, in which a learned potential only chooses the next point. Each energy is then a single point with a search for lower electronic states, magnetic ones included. The values in HSE06-D3(BJ), rev-vdW-DF2 and RPBE are such single points on r²SCAN+rVV10's structures, and not those methods' own minima or saddles. RPBE has no dispersion term, so can put a state that dispersion binds, as it does a large adsorbed molecule, far too high.", "search": "Where a state's sites or forms were searched, that was done with the potential PET-MAD (PET-MAD-S 1.6, learned from r²SCAN without spin), with D3(BJ) added. DFT relaxed the lowest few, and its lowest is given, passing over any that were seen to have split or swapped atoms. A lower form may exist. The potential also began with the molecule inside the surface's bonds, and from the forms that like molecules took on like faces."}, "known_errors": ["This sort of step hasn't been checked against measurements. Where 17 of our saddles' energies from the gas were set against experiments, mostly for small molecules on silicon and metals, r²SCAN+rVV10 was off by 0.38 eV on average (70% of their mean size), and too low in 16. On the same structures the error was 0.30 eV (55%) in rev-vdW-DF2, 0.28 eV (51%) in RPBE.", "On our structures, mostly of non-metals, VASP's single points repeated 133 of r²SCAN+rVV10's barriers to 0.008 eV on average (1% of their mean size), and 159 reaction energies to 0.012 eV (1%). A finer k-mesh moved such values by under 0.01 eV on average (under 1%), and by 0.17 eV at most.", "Energies are electronic ones, extrapolated to no smearing, with no zero-point, thermal or entropy terms and no spin–orbit coupling. They hold for this slab and coverage, and the slab's size wasn't varied for this case."], "doubts": ["Some of these results are doubtful; see the notes after them."], "values": [{"quantity": "adsorption energy", "definition": "The energy with the molecule in the lowest place that was found, less that of the surface and the molecule apart, so it's negative where it binds. No path from the gas was calculated. Forms in which its metal takes a lattice atom's site, or its ligand passes to the surface, can lie lower, and were passed over.", "eV": {"r²SCAN+rVV10": -4.48, "HSE06-D3(BJ)": -4.37, "rev-vdW-DF2": -4.2, "RPBE": -3.86}, "agreement": "The slab's 3 methods with dispersion agree on the sign, and span 0.28 eV, or 6% of r²SCAN+rVV10's value. RPBE, without dispersion, has the same sign as r²SCAN+rVV10."}], "states": {"about": "All of these are r²SCAN+rVV10's, unless a key names another method. An atom's number is its place in the cell, and a bonded neighbour is any atom within about 1.3 times the sum of the covalent radii, which at a saddle can be a mere contact. A slab's gap and edges are those of the whole thin slab at its k-points, surface states and underside included, so they aren't the material's own. Those points omit Γ, so they can overstate even the slab's gap, and serve only to compare states. Where a molecule has no bound empty level, its LUMO is a state of its box. The dipole is the whole cell's, and is positive where its positive end is on top.", "each": [{"state": "the surface", "formula": "In₄₈N₄₈H₁₆", "forms_relaxed_by_dft": 1, "gap_eV": {"r²SCAN+rVV10": 1.18, "HSE06-D3(BJ)": 1.79}, "band_edges_from_the_vacuum_eV": {"r²SCAN+rVV10": {"highest_filled": -5.41, "lowest_empty": -4.24}, "HSE06-D3(BJ)": {"highest_filled": -5.73, "lowest_empty": -3.94}}, "dipole_e_Å": 0.52}, {"state": "AlCH₃ in the gas", "formula": "AlCH₃", "bonded_neighbours_Å": {"Al1": "C2 1.98", "C2": "H4 1.10, H3 1.10, H5 1.10, Al1 1.98"}, "bader_charges_e": {"Al1": 0.81, "C2": -0.78}, "homo_lumo_gap_eV": {"r²SCAN+rVV10": 2.89, "HSE06-D3(BJ)": 3.46}}, {"state": "AlCH₃ on the surface", "formula": "AlIn₄₈CH₁₉N₄₈", "forms_relaxed_by_dft": 7, "bonded_neighbours_Å": {"Al113": "N30 1.88, N6 1.98, N5 1.99, C114 1.95", "C114": "H115 1.09, H117 1.09, H116 1.10, Al113 1.95"}, "bader_charges_e": {"Al113": 2.45, "C114": -0.73}, "gap_eV": {"r²SCAN+rVV10": 0.69, "HSE06-D3(BJ)": 1.08}, "band_edges_from_the_vacuum_eV": {"r²SCAN+rVV10": {"highest_filled": -4.78, "lowest_empty": -4.09}, "HSE06-D3(BJ)": {"highest_filled": -4.91, "lowest_empty": -3.83}}, "dipole_e_Å": 0.62, "positions_Å": "N5 2.04 5.12 14.80; N6 5.04 5.12 14.80; N30 3.54 7.47 15.45; Al113 3.54 5.67 15.98; C114 3.54 4.96 17.80; H115 2.71 5.35 18.39; H116 3.45 3.86 17.82; H117 4.46 5.21 18.33"}]}, "notes_on_the_results": {"doubts": ["With the molecule on it, the slab's own N30–In42 parted, so the adsorption energy includes that opening."]}, "run_times": ["relaxations with the learned potential PET-MAD and D3(BJ), 3 runs (117 atoms): 96 to 128 s each on 8 vCPUs (AMD EPYC, Intel Xeon).", "r²SCAN+rVV10 relaxation in our DFT code, with the learned potential PET-MAD choosing the steps, 8 runs (112 to 117 atoms): 134 to 1,430 s each on 16 vCPUs (AMD EPYC, Intel Xeon).", "r²SCAN+rVV10 single point in our DFT code, with a search for lower electronic states, 8 runs (112 to 117 atoms): 213 to 712 s each on 16 vCPUs (AMD EPYC, Intel Xeon, Intel Xeon 6975P-C).", "rev-vdW-DF2 single point in our DFT code, with a search for lower electronic states, 2 runs (112 to 117 atoms): 247 to 334 s each on 16 vCPUs (Intel Xeon).", "RPBE single point in our DFT code, with a search for lower electronic states, 2 runs (112 to 117 atoms): 114 to 467 s each on 16 vCPUs (AMD EPYC, Intel Xeon).", "HSE06-D3(BJ) single point in our DFT code, with a search for lower electronic states, 2 runs (112 to 117 atoms): 26 to 33 s each on one H100.", "r²SCAN+rVV10 relaxation of a molecule in our DFT code, with the learned potential PET-MAD choosing the steps (5 atoms): 15 s on 8 vCPUs (AMD EPYC).", "r²SCAN+rVV10 single point of a molecule in our DFT code, with a search for lower electronic states (5 atoms): 24 s on 8 vCPUs (AMD EPYC).", "rev-vdW-DF2 single point of a molecule in our DFT code, with a search for lower electronic states (5 atoms): 20 s on 8 vCPUs (Intel Xeon).", "RPBE single point of a molecule in our DFT code, with a search for lower electronic states (5 atoms): 14 s on 8 vCPUs (Intel Xeon).", "HSE06-D3(BJ) single point of a molecule in our DFT code, with a search for lower electronic states (5 atoms): 15 s on 8 vCPUs (Intel Xeon).", "ωB97M-V single point of a molecule in our DFT code, with a search for lower electronic states (5 atoms): 54 s on 8 vCPUs (Intel Xeon)."]}